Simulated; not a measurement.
{"formula": "Na4Pm3PuS8", "space_group": "R-3m", "property": "band gap", "method": {"name": "HSE06, without phonons or spin–orbit coupling", "program": "our DFT code", "known_error": "We have no test on such magnets, and in our tests on four magnetic dioxides of actinides HSE06 missed the measured gap by 0.3 eV on average."}, "notes": ["Whether the gap is direct is left open, since the calculated cell is nearly 4 copies of a smaller one, whose bands it folds together.", "Real 4f levels can lie within the gap, and absorb light below it.", "Spin–orbit coupling, which is left out, splits a partly filled f shell, and may change this gap markedly.", "The remaining notes are on the crystal's structure and ground state.", "Pm is calculated as trivalent, with its 4f electrons held in the core, so their moment and levels are left out. Its PAW file is pslibrary's, regenerated with an added f projector that was set by agreement with VASP.", "A partly filled 5f shell has several states in r²SCAN, and a calculation can end in one that is up to 0.1 eV per atom above the lowest, with another gap and another ranking of the magnetic orders.", "r²SCAN puts the filled 5f levels of plutonium too high and the empty ones too low, so the real gap may be much wider than r²SCAN's.", "The ground state's values with spin–orbit coupling are our DFT code's without it, plus the changes that VASP finds in r²SCAN, since our DFT code can't add it with our PAW files that hold 4f electrons in the core.", "r²SCAN can choose the wrong magnetic order, or give one to a crystal that really has none."], "caution": "The crystal's structure or ground state is in some doubt; see the notes after the results.", "values": {"band_gap_eV": 2.33, "gap_type": null, "least_direct_gap_eV": null, "band_gap_with_spin_orbit_eV": null}, "structure": {"cell": {"a": 8.184, "c": 19.879}, "sites": [["Na", "3a", 0, 0, 0], ["Na", "9e", 0.5, 0, 0], ["Pm", "9d", 0.5, 0, 0.5], ["Pu", "3b", 0, 0, 0.5], ["S", "6c", 0, 0, 0.2449], ["S", "18h", 0.1661, 0.8339, 0.5776]], "relaxed_in": "r²SCAN", "starting_structure": "a calculated one from the Alexandria database"}, "ground_state": {"method": "r²SCAN", "program": "our DFT code", "energy_above_hull_meV_per_atom": 0, "band_gap_eV": 0.94, "band_gap_with_spin_orbit_eV": 0.82, "magnetic_order_without_4f_moments": "ferromagnetic", "kind_of_order_is_decided_in_this_method": false}, "notes_on_the_results": {"notes": ["HSE06 with spin–orbit coupling isn't set up here for magnets. The change that the coupling makes in VASP's r²SCAN would leave a gap of 2.21 eV, but what it does to this partly filled shell there needn't hold in HSE06.", "The remaining notes are on the crystal's structure and ground state.", "The ground state's moments on plutonium are the spins alone, without the orbital moments that spin–orbit coupling brings. The real moments on plutonium, and their order, may be quite different, or they may vanish.", "The magnetic order is undecided, since the lowest states are too close to rank with confidence. The spins lie 8.1 Å or more apart and hardly couple, so they would be paramagnetic at all but the lowest temperatures.", "The ground state's band edges weren't searched for again with spin–orbit coupling, so its gap with that may be too wide."]}, "run_times": {"this_property": ["Our DFT code, HSE06 single point with band energies, 2 runs (16 atoms, 3×3×3 k-mesh, bands at 9 k-points, spin-polarised): 5.9 to 17 min each on 16 vCPUs.", "Our DFT code, PBEsol+U single point, 3 runs (16 atoms, 6 k-points, spin-polarised): 6 to 37 s each on 4 vCPUs (AMD EPYC), summing to 56 s.", "Our DFT code, PBEsol+U search for the lowest filling of the orbitals (16 atoms, 6 k-points, spin-polarised, light settings): 30 s on 4 vCPUs (AMD EPYC).", "Together these used 6.2 vCPU-hours."]}}